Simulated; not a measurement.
{"formula": "Ga8As7P", "space_group": "F-43m", "property": "band gap's change with temperature", "method": {"name": "the non-adiabatic theory of Allen, Heine and Cardona, with r²SCAN's electrons and harmonic phonons from displaced atoms in a supercell, and a learned potential's thermal expansion", "program": "VASP 6.6.1, with our DFT code for the Born charges, the electronic permittivity and the expansion's effect on the gap; UPET 0.3.1 for the learned potentials; phonopy 4.13.0 to test the phonons; and our own scripts for the force constants, the longest polar waves, Fröhlich's estimate and the expansion", "known_error": "In our tests on tetrahedral group IV, III–V and II–VI semiconductors, 12 slopes near 300 K were typically 12% off measurement, mostly too gentle, and 15 zero-point shifts 40% off (most against the values in Miglio et al., arXiv:2011.12765), mostly too large in size, but other crystals may err far more: in LiH the method missed nearly all of the gap's measured fall from 0 to 300 K."}, "notes": ["Each shift, and each change of the cell, is from the static crystal, whose atoms are at rest. A band edge's shift is positive upward in energy. The edges' wave vectors are the ground state's, and a real or warm crystal may order its valleys otherwise. Excitons, spin–orbit coupling and the phonons' anharmonicity are left out.", "The thermal expansion is by the quasi-harmonic approximation to first order, in the learned potential PET-OMAD, on a structure that the potential relaxed and DFT didn't. Its strains are put on the cell that is given, and DFT gives their effect on the gap.", "Such potentials' expansions are typically 10 to 20% off measurement, and sometimes far more.", "The phonons were calculated in one supercell, of 64 atoms and with one wave vector for its electrons, and interpolated to a mesh of 10×10×10, with a correction for longer polar waves.", "Fröhlich's binding, αħω, is what the field of the polar phonons alone would give a carrier at its band edge, and is only for comparison. Its mass is the square of the mean of √m over directions and over the edge's bands, a polar phonon's energy from the edge.", "The gap at 300 K is the ground state's gap plus the shift, so it has that gap's error.", "The remaining notes are on the crystal's structure and ground state.", "The gap in r²SCAN is typically 20 to 30% too narrow, by our tests."], "values": {"slope_at_300_K_meV_per_K": -0.41, "zero_point_shift_meV": -71, "shift_at_300_K_meV": -152, "change_from_0_to_300_K_meV": -81, "band_gap_at_300_K_in_r²SCAN_eV": 0.95, "by_vibrations_at_a_fixed_lattice": {"slope_at_300_K_meV_per_K": -0.27, "zero_point_shift_meV": -38, "shift_at_300_K_meV": -98}, "by_thermal_expansion": {"slope_at_300_K_meV_per_K": -0.14, "zero_point_shift_meV": -33, "shift_at_300_K_meV": -54}, "valence_edge_at_a_fixed_lattice": {"slope_at_300_K_meV_per_K": 0.15, "zero_point_shift_meV": 22, "shift_at_300_K_meV": 54}, "conduction_edge_at_a_fixed_lattice": {"slope_at_300_K_meV_per_K": -0.12, "zero_point_shift_meV": -16, "shift_at_300_K_meV": -44}, "frohlich_coupling": {"hole": 0.15, "electron": 0.064}, "frohlich_binding_meV": {"hole": 6, "electron": 2}, "frohlich_mass_m_e": {"hole": 0.37, "electron": 0.063}, "mean_electronic_permittivity": 11.3, "mean_static_permittivity": 13.2, "mean_polar_phonon_meV": 37, "mean_phonon_meV": 24, "rms_displacement_along_one_axis_pm": {"P": {"0 K": 4.7, "300 K": 8.1}, "Ga": {"0 K": 4.3, "300 K": 9.0}, "As": {"0 K": 4.0, "300 K": 8.3}}, "volume_change_in_a_learned_potential_percent": {"0 K": 0.41, "300 K": 0.69}}, "measured": ["Measured on GaP0.125As0.875 (alloy): electronic permittivity 10.231 (single crystal, 87 K, infrared optical measurement)."], "structure": {"cell": {"a": 11.278}, "sites": [["Ga", "16e", 0.1251, 0.1251, 0.1251], ["Ga", "16e", 0.6227, 0.6227, 0.6227], ["As", "4a", 0, 0, 0], ["As", "24g", -0.0001, 0.25, 0.25], ["P", "4b", 0.5, 0.5, 0.5]], "relaxed_in": "r²SCAN", "starting_structure": "an ordered model of a disordered alloy, made by putting other elements into a structure from the Materials Project or the Crystallography Open Database and relaxing it with the learned potential PET-OMat"}, "ground_state": {"method": "r²SCAN", "program": "our DFT code", "energy_above_hull_meV_per_atom": 3, "band_gap_eV": 1.1, "magnetic_order": "none"}, "notes_on_the_results": {"notes": ["A second learned potential, PET-MAD, gives its own expansion, likewise of a structure that it relaxed, which moves the gap by −33 meV at 0 K and −62 meV at 300 K, with a slope of −0.161 meV/K.", "Halving that mesh moves the shifts at 0 and 300 K by 6 and 3 meV, and the slope by 0.01 meV/K.", "In VASP's runs for the vibrations, the gap between the wave vectors of the ground state's edges is 1.08 eV before any shift."]}, "run_times": {"this_property": ["Our DFT code, r²SCAN single point, 8 runs (16 atoms): from 13 s (4×4×4 k-mesh) to 19 s (5×5×5 k-mesh) on 4 vCPUs (AMD EPYC), summing to 2.2 min.", "Our DFT code, r²SCAN DFPT permittivity and Born charges with their ground state (16 atoms, 4×4×4 k-mesh, 7×7×7 k-mesh for the density and further k-points of its own for the field's response): 45 s on 16 vCPUs (AMD EPYC).", "The learned potential PET-OMAD, relaxation, and quasi-harmonic phonons in supercells (16-atom unit cell): 65 s on 4 vCPUs (AMD EPYC).", "Our DFT code, r²SCAN single point with band energies, 7 runs (16 atoms, bands at 8 k-points): from 10 s to 16 s (both of those: 3×3×3 k-mesh) on 4 vCPUs (AMD EPYC), summing to 96 s.", "The learned potential PET-MAD, relaxation, and quasi-harmonic phonons in supercells (16-atom unit cell): 76 s on 4 vCPUs (AMD EPYC)."]}}